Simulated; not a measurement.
{"formula": "LiGd3SiS7", "space_group": "P6_3", "property": "relaxed structure and formation energy", "method": {"name": "r²SCAN", "program": "dft", "known_error": "On compounds other than oxides and halides in our tests, it missed measured formation enthalpies by 0.06 eV per atom and volumes by 1.6% on average. Its competing phases and elements may have used any of our builds. Put on one zero, their energies agreed within 0.13 meV per atom in nine of ten, but about one magnetic run in fifty ended in another state."}, "notes": ["A learned potential took the relaxation's first steps, and DFT finished it. No distortion of lower symmetry was looked for, except any that an order of spins or orbitals brings, so the crystal may be unstable against one.", "The hull is built from a list of measured and predicted phases of these elements, in the same method. Most of those were relaxed by a learned potential and then loosely by DFT, which in a few left the potential's cell as it was.", "A label such as S1 counts that element's sites, in the structure's order.", "Our list of phases has no other structure of this formula, so none was compared.", "The gap in r²SCAN is typically 20 to 30% too narrow, by our tests.", "r²SCAN can choose the wrong magnetic order, or give one to a crystal that really has none."], "caution": "Some of these results are doubtful; see the notes after them.", "values": {"formation_energy_eV_per_atom": -1.903, "energy_above_hull_meV_per_atom": 0, "cohesive_energy_eV_per_atom": 5.15, "band_gap_eV": 2.33, "gap_is_direct": false, "least_direct_gap_eV": 2.42, "density_g_per_cm3": 4.96, "volume_Å3_per_atom": 20.38, "magnetic_order": "ferrimagnetic", "kind_of_order_is_decided_in_this_method": false, "net_moment_μB_per_formula_unit": 7.0, "dimensions_of_bonding": 3, "is_polar": true, "nearest_neighbours_Å": {"Si–S": 2.1, "Li–S": 2.55, "Gd–S": 2.77}, "neighbours": {"Li": "6 S (3 at 2.55 and 3 at 2.62 Å) [LiS₆ octahedron, angles 88 to 94°]", "Gd": "8 S at 2.77 to 3.18 Å", "Si": "4 S (1 at 2.10 and 3 at 2.13 Å) [SiS₄ tetrahedron, angles 106 to 113°]", "S1": "1 Si at 2.10 Å and 3 Gd at 2.98 Å", "S2": "2 Li at 2.55 and 2.62 Å and 4 Gd at 2.77 to 3.18 Å", "S3": "1 Si at 2.13 Å and 3 Gd (1 at 2.82, 1 at 2.91 and 1 at 2.99 Å)"}, "shortest_distances_of_other_pairs_Å": {"Li–Li": 2.85, "Li–Gd": 3.39, "Gd–Si": 3.59}, "lowest_mixture_of_other_formulas": [{"formula": "Gd2S3", "space_group": "Pnma", "share_of_atoms": 0.417, "formation_energy_eV_per_atom": -2.356, "structure_is_from": "the Materials Project"}, {"formula": "Gd4Si3S12", "space_group": "P2_1/c", "share_of_atoms": 0.396, "formation_energy_eV_per_atom": -1.624, "structure_is_from": "the Materials Project"}, {"formula": "Li4SiS4", "space_group": "P-42_1c", "share_of_atoms": 0.188, "formation_energy_eV_per_atom": -1.344, "structure_is_by_analogy": true}], "energy_above_that_mixture_meV_per_atom": -26}, "structure": {"cell": {"a": 9.949, "c": 5.706}, "sites": [["Li", "2a", 0, 0, 0], ["Gd", "6c", 0.1286, 0.358, 0.2695], ["Si", "2b", "1/3", "2/3", 0.8563], ["S", "2b", "1/3", "2/3", 0.4887], ["S", "6c", 0.0896, 0.2471, 0.7396], ["S", "6c", 0.1083, 0.5854, 1.0024]], "relaxed_in": "r²SCAN", "before_relaxation": {"source": "a guess, made by putting other elements into another crystal's structure, and relaxing or resizing it with learned potentials", "space_group": "P6_3", "cell": {"a": 9.987, "c": 5.673}, "sites": [["Li", "2a", 0, 0, 0], ["Gd", "6c", 0.1249, 0.3569, 0.2643], ["Si", "2b", "1/3", "2/3", 0.8518], ["S", "2b", "1/3", "2/3", 0.4833], ["S", "6c", 0.0867, 0.2466, 0.7417], ["S", "6c", 0.1097, 0.5876, 0.9989]]}}, "notes_on_the_results": {"notes": ["Through its 6 S, Li shares faces with 2 Li and 6 Gd, and corners with 6 Gd. Through its 8 S, Gd shares faces with 2 Li and 2 Gd, edges with 4 Gd and 1 Si, and corners with 2 Li, 6 Gd and 2 Si. Through its 4 S, Si shares edges with 3 Gd, and corners with 6 Gd.", "The formation energy is relative to bcc Li, ferromagnetic hcp Gd, diamond Si and orthorhombic S₈.", "The relaxed crystal is itself among the listed phases, one built by analogy with a form of Gd₃CuSiS₇.", "The magnetic order is undecided, since the lowest states are too close to rank with confidence.", "The band gap is indirect, from Γ to a point near k = (0.3, 0.33, 0). Both edges of the gap belong to the majority spin. The least direct gap within one spin lies at a point near k = (0.4, 0.2, 0). Here k is in the reciprocal axes of the conventional cell."]}, "run_times": {"relaxation_and_ground_state": ["The learned potential PET-OMat, first guess at the structure, which DFT may not use (24 atoms): 7 s on 4 vCPUs (AMD EPYC).", "r²SCAN single point, 2 runs (24 atoms, 36 k-points, spin-polarised): 56 s (light settings) and 57 s on 4 vCPUs (Intel Xeon).", "r²SCAN single point, 18 runs (spin-polarised): from 10 s (24 atoms, 36 k-points, light settings) to 97 s (48 atoms, 56 k-points) on 16 vCPUs, summing to 9.6 min.", "r²SCAN relaxation (24 atoms, 36 k-points, spin-polarised, 6 steps): 29 s on 16 vCPUs (Intel Xeon).", "r²SCAN single point with band energies, 3 runs (24 atoms, 112 k-points, spin-polarised): from 41 s (bands at 28 k-points) to 68 s (bands at 115 k-points) on 16 vCPUs, summing to 2.9 min.", "Together these used 3.6 vCPU-hours."]}}